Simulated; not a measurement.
{"formula": "LaAgHg", "space_group": "P-6m2", "property": "Bader charges", "method": {"name": "r²SCAN, with Bader's analysis of the density", "program": "our DFT code", "known_error": "In our tests on over 100 crystals, our DFT code's and VASP's mean charges of an element differed by 0.01 e in the median, and by about 0.3 e at most, in perchlorates, where our DFT code's match a calculation with all the electrons."}, "notes": ["A Bader charge is not an oxidation state: in a salt it's usually smaller, and in an alloy it also counts how the atoms share the space.", "Our own script averages the atoms' charges, and gives any maximum of the density on a bond between two like atoms of a non-metal or metalloid to those atoms.", "Electrons between the atoms, as in an electride, count as an atom's unless the density has a maximum there.", "The values leave out spin–orbit coupling."], "values": {"mean_charges_e": {"La": 1.45, "Ag": -0.6, "Hg": -0.86}, "mean_basin_volumes_Å3": {"La": 23.4, "Ag": 24.5, "Hg": 28.1}}, "structure": {"cell": {"a": 4.926, "c": 3.621}, "sites": [["La", "1a", 0, 0, 0], ["Ag", "1d", "1/3", "2/3", 0.5], ["Hg", "1f", "2/3", "1/3", 0.5]], "relaxed_in": "r²SCAN", "starting_structure": "a calculated one from the Alexandria database"}, "ground_state": {"method": "r²SCAN", "program": "our DFT code", "energy_above_hull_meV_per_atom": 0, "magnetic_order": "none"}, "run_times": {"this_property": ["Our DFT code, r²SCAN single point with Bader charges (3 atoms, 3,528 k-points): 31 s on 4 vCPUs (Intel Xeon)."]}}